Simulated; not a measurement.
{"formula": "Bi(HSeO3)(SeO3)", "space_group": "Cc", "property": "point defect", "of": {"defect": "O vacancy", "site": ["O", "4a", 0.2215, 0.3257, 0.6235]}, "method": {"name": "DD-RSH-CAM supercell at one k-point, with the atoms held where r²SCAN+rVV10 left them after a search in PBEsol, and corrected for its size", "program": "VASP 6.6.1, with our DFT code for the band gap and the permittivities, and pydefect 0.10.1 for the correction", "known_error": "Seven anion vacancies' levels were 0.2 eV from measured ones on average."}, "notes": ["VASP then ran DD-RSH-CAM on seven of the defect's structures and on the perfect cell, with the atoms held. Those are the states that were stable in r²SCAN or might become so, and the hybrid hasn't tested any other charge. The valence-band top is the perfect cell's highest level, moved by r²SCAN's step from its k-point to the true top, and the gap of 6.2 eV is DD-RSH-CAM's by our DFT code. These values leave out spin–orbit coupling, which narrows the ground state's gap by 0.75 eV. DD-RSH-CAM's share of exact exchange falls from 100% at short range to 26% at long range, which is the inverse of the crystal's electronic permittivity, and is half way between at 0.4 Å.", "A charge more negative than −2 would be unusual for this defect, and isn't counted. Its last electrons may be trapped on the host's atoms beside it.", "In our tests on nine oxides of Zn, Cd or main-group metals, DD-RSH-CAM's gap was always wider than the measured one, by 0.7 eV on average. So this gap may be too wide, and levels may lie nearer one edge or both than is given.", "The remaining notes are on the crystal's structure and ground state.", "Without spin–orbit coupling, a wide gap in r²SCAN+rVV10 of an oxide of Bi is typically within about 10% of the measured edge of absorption.", "With spin–orbit coupling a gap in r²SCAN+rVV10 is usually too narrow, so it needn't be nearer the real one than the gap without."], "caution": "Some of these results are doubtful; see the notes after them.", "values": {"host_band_gap_eV": 6.18, "stable_charges": null, "transition_levels": [{"charges": "+2/+1", "above_valence_band_eV": 2.31, "below_conduction_band_eV": 3.87}, {"charges": "+1/0", "above_valence_band_eV": 2.88, "below_conduction_band_eV": 3.3}, {"charges": "0/-2", "above_valence_band_eV": null, "below_conduction_band_eV": null}]}, "structure": {"cell": {"a": 5.483, "b": 7.547, "c": 13.939, "beta": 89.24}, "sites": [["Bi", "4a", 0, 0.1936, 0], ["H", "4a", -0.0843, 0.1082, 0.7994], ["Se", "4a", 0.456, 0.0667, 0.1404], ["Se", "4a", 0.478, 0.3081, 0.822], ["O", "4a", 0.2599, 0.2468, 0.3576], ["O", "4a", 0.2215, 0.3257, 0.6235], ["O", "4a", 0.3267, 0.3543, 0.9256], ["O", "4a", 0.2435, 0.2313, 0.1299], ["O", "4a", 0.4093, -0.0261, 0.0276], ["O", "4a", 0.5592, 0.5278, 0.789]], "relaxed_in": "r²SCAN+rVV10", "starting_structure": "a calculated one from the Materials Project"}, "ground_state": {"method": "r²SCAN+rVV10", "program": "our DFT code", "energy_above_hull_meV_per_atom": 27, "magnetic_order": "none"}, "notes_on_the_results": {"notes": ["Charges from +2 to −4 were calculated, in a supercell of 120 atoms whose images lie 11.0 Å apart. There, at one k-point, VASP relaxed 17 defect structures with PBEsol, and then, with r²SCAN+rVV10, the best at each charge that the defect held. A relaxation stops, often at its first step in the second functional, once it is predicted to gain under 4 meV more in the first or 8 meV in the second, and that gain is counted. One that runs out of steps may have up to 50 meV left. The size correction (after Kumagai and Oba) uses a static permittivity of 8.6 to 18.9 by axis. Of two sites it is on the one that is lowest at a charge of +2, by 0.24 eV in PBEsol. Its other charges were started only there, and on another site its levels may differ. Of the six sites that O has, only three were calculated.", "The study in r²SCAN has these doubts. At a charge of −2, but for the move of the conduction-band bottom to HSE06's, electrons are bound hardly more deeply than in the perfect crystal, if at all, and may lie on the host. So that charge isn't counted. At a charge of −4, but for the move of the conduction-band bottom to HSE06's, electrons are bound hardly more deeply than in the perfect crystal, if at all, and may lie on the host. So that charge isn't counted. Whether a charge more negative than 0 is stable isn't known, since that turns on an energy that this method can't give. The hybrid ran only on its structures, so a level beside a charge of −2 and −4 isn't settled here either.", "As the Fermi level rises through the gap, the defect's charge seems to go from +2 to +1, then 0, then −2, then −4. (+2/+1) lies 2.31 eV above the valence-band top and 3.87 eV below the conduction-band bottom. (+1/0) lies 2.88 eV above the valence-band top and 3.30 eV below the conduction-band bottom. (0/−2) isn't settled, and came out 4.06 eV above the valence-band top and 2.11 eV below the conduction-band bottom. It takes more than one electron at once (negative U), and there the charge −1 lies 0.80 eV higher. (−2/−4) isn't settled, and came out 4.40 eV above the valence-band top and 1.78 eV below the conduction-band bottom. It takes more than one electron at once (negative U), and there the charge −3 lies 0.30 eV higher.", "Counting from the valence-band top, the study from r²SCAN+rVV10's energies, in HSE06's gap of 4.9 eV, has (+2/+1) at 1.48 eV; (+1/0) at 2.00 eV; (0/−2) at 3.01 eV; (−2/−4) at 3.32 eV. That puts (+2/+1) 3.40 eV, (+1/0) 2.88 eV, (0/−2) 1.87 eV and (−2/−4) 1.56 eV below HSE06's conduction-band bottom. Not all of that study's levels are settled.", "At a charge of +2, its nearest Se (at first 1.68 Å away) moves about 0.7 Å outwards. At a charge of +1, with one unpaired electron and 76% of the atoms' spin on one Se and one O, its nearest Se (at first 1.68 Å away) moves about 0.15 Å inwards. At a charge of 0, its nearest Se (at first 1.68 Å away) moves about 0.4 Å inwards. At a charge of −2, one Se atom nearby moves 1.0 Å towards the site, and then has 1 O at 1.84 Å, while one other Se atom moves 0.5 Å towards the site. At a charge of −4, one Se atom nearby moves 1.4 Å, into the empty site, and then has 1 Bi at 2.55 Å, 2 H at 2.92 to 3.02 Å, 1 Se at 2.94 Å and 1 O at 3.09 Å.", "At a charge of −2, DD-RSH-CAM leaves a force of 2.3 eV/Å, net of any in the perfect cell, on an atom, so that state might gain up to some tenths of an eV by relaxing.", "It didn't settle on every site, so a lower one may have been missed.", "At a charge of −4 it has in effect become Se on O's site beside a vacancy of Se. No barrier to that change was calculated, so a plain vacancy may persist, with other levels. Only the nearest neighbours are listed, so longer bonds may be left out.", "The remaining notes are on the crystal's structure and ground state.", "The crystal's relaxation moved far from the starting structure."]}, "run_times": {"this_property": ["Our DFT code, r²SCAN DFPT permittivity and Born charges with their ground state (20 atoms, 30 k-points, 144-point k-mesh for the field's response in a reduced basis): 68 s on one H100 GPU.", "Our DFT code, RPA@r²SCAN dielectric matrix at one q-point with its ground state (20 atoms, 3 k-points, 1,203 empty bands, 150 eV screening cutoff): 89 s on 16 vCPUs (Intel Xeon).", "Our DFT code, DD-RSH-CAM single point (20 atoms, 30 k-points): 8.7 min on 16 vCPUs (AMD EPYC).", "Our DFT code, DD-RSH-CAM's screened stand-in single point with band energies (20 atoms, 30 k-points, bands at 4 k-points): 17 min on 16 vCPUs (AMD EPYC).", "Our DFT code, r²SCAN single point (20 atoms, 30 k-points): 12 s on 4 vCPUs (Intel Xeon).", "Our DFT code, r²SCAN single point (20 atoms, 144 k-points): 11 s on 16 vCPUs (Intel Xeon).", "Our DFT code, r²SCAN single point with band energies, 2 runs (20 atoms, 30 k-points): 17 s (bands at 45 k-points) and 68 s (bands at 79 k-points) on 16 vCPUs (Intel Xeon).", "Our DFT code, r²SCAN single point with band energies, 2 runs (20 atoms): 22 s (30 k-points, bands at 15 k-points) and 26 s (72 k-points, bands at 4 k-points) on 4 vCPUs (Intel Xeon).", "Our DFT code, HSE06 single point with band energies (20 atoms, 30 k-points, bands at 4 k-points): 14 min on 16 vCPUs (Intel Xeon).", "Our DFT code, r²SCAN DFPT Γ-point phonons, permittivity and Born charges with their ground state (20 atoms, 30 k-points, 144-point k-mesh for the field's response in a reduced basis): 16 min on 16 vCPUs (Intel Xeon).", "pydefect, finite-size charge corrections, 25 runs: 2 to 4 s each on 4 vCPUs, summing to 81 s.", "Its runs, timed or not, include those on the perfect crystal, and the semilocal search for the defect's structures."]}}